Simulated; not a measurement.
{"formula": "LaRhN3", "space_group": "Cmmm", "property": "electric field gradients and quadrupole couplings", "method": {"name": "r²SCAN", "program": "dft", "known_error": "In our tests on 74 crystals, 83 quadrupole couplings of various elements lay typically 10% from the measured ones, and within 25% four times in five, though small ones can be far off."}, "notes": ["The gradients are for atoms at rest. Vzz is the tensor's principal value of largest size. A coupling is the size of eQVzz/h, for the isotope's tabulated quadrupole moment Q (Stone, IAEA, INDC(NDS)-0833, 2021). A site's number counts its element's sites in the structure's order."], "caution": "Some of these results are doubtful; see the notes after them.", "values": {"sites": {"La": {"Vzz_1e21_V_per_m2": 8.1, "asymmetry": 0.23, "isotope": "139La", "quadrupole_coupling_size_MHz": 40.4, "highest_NQR_line_MHz": 8.6}, "Rh": {"Vzz_1e21_V_per_m2": 3.16, "asymmetry": 0.07}, "N1": {"Vzz_1e21_V_per_m2": 4.8, "asymmetry": 0.16, "Vzz_axis": "towards a neighbouring Rh", "isotope": "14N", "quadrupole_coupling_size_MHz": 2.37, "highest_NQR_line_MHz": 1.88}, "N2": {"Vzz_1e21_V_per_m2": 3.32, "asymmetry": 0.92, "Vzz_axis": "along c", "isotope": "14N", "quadrupole_coupling_size_MHz": 1.64, "highest_NQR_line_MHz": 1.61}}}, "structure": {"cell": {"a": 5.71, "b": 14.126, "c": 3.478}, "sites": [["La", "4i", 0, 0.1659, 0], ["Rh", "4j", 0, 0.3569, 0.5], ["N", "4f", 0.25, 0.25, 0.5], ["N", "8q", 0.2375, 0.4576, 0.5]], "relaxed_in": "r²SCAN", "starting_structure": "a calculated one from the Alexandria database"}, "ground_state": {"method": "r²SCAN", "program": "dft", "energy_above_hull_meV_per_atom": 51, "magnetic_order": "none"}, "notes_on_the_results": {"notes": ["By Löwdin's projections, N1's p orbital along the axis of Vzz holds 1.29 electrons, and the two across it 1.43 each on average; N2's p orbital along the axis of Vzz holds 1.20 electrons, and the two across it 1.27 each on average. These counts move charge from anions to cations, so they compare only between sites with like neighbours, and to about 0.03 electron. In our tests an imbalance of under 0.2 electron followed the gradient poorly.", "At La and Rh, a coarser mesh of k-points may change the gradient by up to a quarter, or by 0.04 × 10²¹ V/m² where it is small.", "Where the asymmetry is near 1, Vzz's sign and axis say little."]}, "run_times": {"this_property": ["r²SCAN single point with electric field gradients, 2 runs (10 atoms): 11 s (2,720 k-points) and 12 s (1,296 k-points) on 16 vCPUs.", "r²SCAN single point (10 atoms, 640 k-points): 34 s on 4 vCPUs (Intel Xeon).", "Together these used 8.4 vCPU-minutes."]}}